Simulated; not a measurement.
{"formula": "BaWO4", "space_group": "I4_1/a", "property": "Bader charges", "method": {"name": "r²SCAN, with Bader's analysis of the density", "program": "our DFT code", "known_error": "In our tests on over 100 crystals, our DFT code's and VASP's mean charges of an element differed by 0.01 e in the median, and by about 0.3 e at most, in perchlorates, where our DFT code's match a calculation with all the electrons."}, "notes": ["A Bader charge is not an oxidation state: in a salt it's usually smaller, and in an alloy it also counts how the atoms share the space.", "Our own script averages the atoms' charges, and gives any maximum of the density on a bond between two like atoms of a non-metal or metalloid to those atoms.", "The values leave out spin–orbit coupling.", "The remaining notes are on the crystal's structure and ground state.", "In a wide-gap oxide of Ti, V, Nb, Ta, Mo or W, the gap in r²SCAN is typically 0 to 15% below the measured edge of absorption, by our tests."], "structure": {"origin_choice": 2, "cell": {"a": 5.644, "c": 12.683}, "sites": [["Ba", "4a", 0, 0.25, 0.125], ["W", "4b", 0, 0.25, 0.625], ["O", "16f", 0.125, 0.0197, 0.7036]], "relaxed_in": "r²SCAN", "starting_structure": "a calculated one from the Materials Project"}, "values": {"mean_charges_e": {"Ba": 1.69, "W": 2.95, "O": -1.16}, "mean_basin_volumes_Å3": {"Ba": 23.9, "W": 10.9, "O": 16.6}}, "ground_state": {"method": "r²SCAN", "program": "our DFT code", "energy_above_hull_meV_per_atom": 0, "magnetic_order": "none"}, "notes_on_the_results": {"notes": ["The remaining notes are on the crystal's structure and ground state.", "The crystal's relaxation began in space group C2/c with 12 atoms in the primitive cell, and ended within 0.03 Å of the higher symmetry of space group I4_1/a."]}, "run_times": {"this_property": ["Our DFT code, r²SCAN single point with Bader charges (12 atoms, 180 k-points): 35 s on 4 vCPUs (Intel Xeon)."]}}